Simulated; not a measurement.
{"formula": "Sc2V3Ge4", "space_group": "Pnma", "property": "orbital make-up of the electronic states", "method": {"name": "r²SCAN, with Löwdin's projections of the states", "program": "our DFT code", "known_error": "In our tests on 61 crystals, our DFT code and VASP agreed within 0.05 eV on a centre and 1 point on a share nine times in ten, but another choice of orbitals often changes a share by 10 to 60% of itself, and typically moves a centre by 0.1 eV, or by 0.3 for an early metal's d and 0.7 for a metal's p."}, "notes": ["Our DFT code projects the states on free atoms' orbitals, made orthogonal by Löwdin's method, and our own script averages over energy, so counts and shares are approximate.", "A shell's centre is the mean energy of the middle 80% of its filled states, over all its element's atoms, and its marks are the means around their 10% and 90% points. Its count includes its share of the bonds, so a formally empty shell has one too.", "Energies are from the Fermi level, and states are counted down to −17 eV. A shell may have gaps between its marks, so its centre is a mean and needn't be a level. Weight in a distant band can pull a mark far out, and the centre too.", "Densities of states are of both spins, and are converged to about 5%, except beside narrow peaks and in dips. Those at the Fermi level are averaged over about 0.1 eV, so beside a steep edge they take in its tail.", "The rest of the states lies in shells that aren't named, such as most elements' outer s, or in no orbital, as between the atoms. Most metals' empty p shells aren't projected on, so their neighbours' counts and shares take in part of that weight.", "The d shell of Sc is wide enough to take in part of the neighbours' states, so its weight in the filled states and at the Fermi level can be too high.", "The remaining notes are on the crystal's structure and ground state.", "r²SCAN can give a metal moments that are too large, or that the real one lacks, and can choose the wrong order."], "caution": "The crystal's structure or ground state is in some doubt; see the notes after the results.", "values": {"filled_shells": {"Sc 3d": {"electrons_per_atom": 2.0, "centre_eV": -2.12, "lower_mark_eV": -6.7, "upper_mark_eV": -0.5}, "V 3d": {"electrons_per_atom": 4.0, "centre_eV": -1.67, "lower_mark_eV": -4.4, "upper_mark_eV": -0.4}, "Ge 4s": {"electrons_per_atom": 1.4, "centre_eV": -9.21, "lower_mark_eV": -11.0, "upper_mark_eV": -6.0}, "Ge 4p": {"electrons_per_atom": 3.1, "centre_eV": -3.23, "lower_mark_eV": -6.2, "upper_mark_eV": -1.4}}, "states_at_the_fermi_level_per_eV_per_atom": 0.37, "mean_states_per_eV_per_atom_in_ranges_from_the_fermi_level": {"−1.5 to 0 eV": 0.69, "−0.3 to 0 eV": 0.38, "0 to 0.3 eV": 0.34, "0 to 1.5 eV": 0.68}, "shares_at_the_fermi_level_percent": {"V 3d": 63, "Sc 3d": 20, "Ge 4p": 12, "Ge 4s": 1, "the rest": 5}, "states_at_the_fermi_level_per_eV_per_atom_of_its_element": {"Sc 3d": 0.33, "V 3d": 0.69, "Ge 4s": 0.006, "Ge 4p": 0.096}}, "structure": {"cell": {"a": 6.629, "b": 12.81, "c": 6.802}, "sites": [["Sc", "8d", 0.0073, 0.094, 0.1754], ["V", "4c", 0.1648, 0.25, 0.5128], ["V", "8d", 0.1585, 0.6264, 0.3331], ["Ge", "4c", 0.0378, 0.25, 0.8783], ["Ge", "4c", 0.3091, 0.25, 0.1435], ["Ge", "8d", 0.1776, 0.0421, 0.5419]], "relaxed_in": "r²SCAN", "starting_structure": "a calculated one from the Materials Project"}, "ground_state": {"method": "r²SCAN", "program": "our DFT code", "energy_above_hull_meV_per_atom": 0, "magnetic_order": "antiferromagnetic"}, "notes_on_the_results": {"notes": ["Within 1.5 eV of the Fermi level the density of states, per eV and atom and averaged over about 0.1 eV, is highest (1.16) at the upper end of that range. Within 1.5 eV of the Fermi level it is lowest (0.32) at +0.15 eV.", "The remaining notes are on the crystal's structure and ground state.", "In its magnetic order, a distortion shifts atoms by up to 0.01 Å, which is averaged out in the structure that is given."]}, "run_times": {"this_property": ["Our DFT code, r²SCAN single point with density of states (72 atoms, 54 k-points, 250-point k-mesh for the density of states, spin-polarised): 29 min on 16 vCPUs (AMD EPYC)."]}}